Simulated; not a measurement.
{"formula": "Y2IrTe", "space_group": "R3m", "property": "Bader charges", "method": {"name": "r²SCAN+rVV10, with Bader's analysis of the density", "program": "our DFT code", "known_error": "In our tests on over 100 crystals, our DFT code's and VASP's mean charges of an element differed by 0.01 e in the median, and by about 0.3 e at most, in perchlorates, where our DFT code's match a calculation with all the electrons."}, "notes": ["A Bader charge is not an oxidation state: in a salt it's usually smaller, and in an alloy it also counts how the atoms share the space.", "Our own script averages the atoms' charges, and gives any maximum of the density on a bond between two like atoms of a non-metal or metalloid to those atoms.", "Electrons between the atoms, as in an electride, count as an atom's unless the density has a maximum there.", "The values leave out spin–orbit coupling."], "values": {"mean_charges_e": {"Y": 1.73, "Ir": -2.16, "Te": -1.3}, "mean_basin_volumes_Å3": {"Y": 15.9, "Ir": 34.0, "Te": 39.6}}, "structure": {"cell": {"a": 4.13, "c": 21.439}, "sites": [["Y", "3a", 0, 0, 0], ["Y", "3a", 0, 0, 0.1957], ["Ir", "3a", 0, 0, 0.5962], ["Te", "3a", 0, 0, 0.4322]], "relaxed_in": "r²SCAN+rVV10", "starting_structure": "a calculated one from the Alexandria database"}, "ground_state": {"method": "r²SCAN+rVV10", "program": "our DFT code", "energy_above_hull_meV_per_atom": 107, "magnetic_order": "none"}, "run_times": {"this_property": ["Our DFT code, r²SCAN+rVV10 single point with Bader charges (4 atoms, 2,048 k-points): 34 s on 4 vCPUs (Intel Xeon)."]}}